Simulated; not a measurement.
{"formula": "Li2InNpO6", "space_group": "R3", "property": "Mössbauer parameters", "of": {"nucleus": "237Np"}, "method": {"name": "r²SCAN", "program": "dft", "known_error": "In our tests its isomer shifts missed 6 measured ones by 6 mm/s on average, of a range of 92."}, "notes": ["The parameters are for atoms at rest. They are calculated with harder PAW data than usual. Velocities are for the γ ray of 59.54 keV. The coupling is eQVzz, for the ground level's tabulated quadrupole moment Q of +3886 mb (Stone, IAEA, INDC(NDS)-0833, 2021).", "The isomer shift is against NpAl₂, from the density at the nucleus by a straight line that is fitted to the measured shifts of 6 sites. So few sites, of which only one is in a metal, make the known error itself unsure. The one of Np(VI) was missed by 16 mm/s when it was left out of the fit. We haven't compared this nucleus's calculated couplings with measured ones.", "Spin–orbit coupling is left out, which can move the gradients at and beside In and Np. In our tests it moved some heavy elements' by next to nothing, and Bi's in Bi₂Se₃ by over half.", "The remaining notes are on the crystal's structure and ground state.", "Where empty 5f levels set the gap, that in r²SCAN can be far narrower than a hybrid functional's, and we haven't tested it against measurement.", "With spin–orbit coupling a gap in r²SCAN is usually too narrow, so it needn't be nearer the real one than the gap without."], "structure": {"cell": {"a": 5.287, "c": 14.378}, "sites": [["Li", "3a", 0, 0, 0], ["Li", "3a", 0, 0, 0.487], ["In", "3a", 0, 0, 0.2109], ["Np", "3a", 0, 0, 0.7066], ["O", "9b", 0.0267, 0.3346, 0.7814], ["O", "9b", 0.0342, 0.6735, 0.2883]], "relaxed_in": "r²SCAN", "starting_structure": "a calculated one from the Alexandria database"}, "values": {"sites": {"Np": {"isomer_shift_mm_per_s": -83, "quadrupole_coupling_mm_per_s": -11.12, "Vzz_1e21_V_per_m2": -5.68, "asymmetry": 0, "Vzz_axis": "along c"}}}, "ground_state": {"method": "r²SCAN", "program": "dft", "energy_above_hull_meV_per_atom": 77, "magnetic_order": "none"}, "run_times": {"this_property": ["r²SCAN single point with electric field gradients (10 atoms, 7×7×7 k-mesh, 800 eV cutoff): 64 s on 4 vCPUs (Intel Xeon)."]}}